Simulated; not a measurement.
{"formula": "Na3Sc2SbS6", "space_group": "C2/m", "property": "Mössbauer parameters", "of": {"nucleus": "121Sb"}, "method": {"name": "r²SCAN", "program": "dft", "known_error": "In our tests its isomer shifts missed 16 measured ones by 0.5 mm/s on average, and its quadrupole couplings missed 83 measured ones of various elements, three of them Sb's, by 10% in the median."}, "notes": ["The parameters are for atoms at rest. Velocities are for the γ ray of 37.13 keV. The coupling is eQVzz, for the ground level's tabulated quadrupole moment Q of −543 mb (Stone, IAEA, INDC(NDS)-0833, 2021).", "The isomer shift is against InSb, from the density at the nucleus by a straight line that is fitted to the measured shifts of 16 sites. In our tests that line put InSb itself at +0.47 mm/s, and not at zero. How well it ranks similar crystals hasn't been tested.", "Spin–orbit coupling is left out, which can move the gradients at and beside Sb. In our tests it moved some heavy elements' by next to nothing, and Bi's in Bi₂Se₃ by over half.", "The remaining notes are on the crystal's structure and ground state.", "The gap in r²SCAN is typically 20 to 30% too narrow, by our tests."], "structure": {"cell": {"a": 6.656, "b": 11.535, "c": 6.934, "beta": 108.74}, "sites": [["Na", "2a", 0, 0, 0], ["Na", "4g", 0, 0.3371, 0], ["Sc", "4h", 0, 0.1672, 0.5], ["Sb", "2d", 0, 0.5, 0.5], ["S", "4i", 0.2272, 0, 0.7201], ["S", "8j", 0.2467, 0.3269, 0.7202]], "relaxed_in": "r²SCAN", "starting_structure": "a calculated one from the Alexandria database"}, "values": {"sites": {"Sb": {"isomer_shift_mm_per_s": -8.84, "quadrupole_coupling_mm_per_s": 1.08, "Vzz_1e21_V_per_m2": -2.46, "asymmetry": 0.1, "Vzz_axis": "at 56° to its shortest bond (to S)"}}}, "ground_state": {"method": "r²SCAN", "program": "dft", "energy_above_hull_meV_per_atom": 21, "magnetic_order": "none"}, "notes_on_the_results": {"notes": ["By Löwdin's projections, Sb's valence shell holds 1.93 s and 2.23 p electrons, of which the p orbital along the axis of Vzz holds 0.76 electrons, and the two across it 0.73 each on average. These counts move charge from anions to cations, so they compare only between sites with like neighbours, and to about 0.03 electron. In our tests an imbalance of under 0.2 electron followed the gradient poorly. In a few test crystals an s electron was worth about −19 mm/s of shift, and a p electron +1."]}, "run_times": {"this_property": ["r²SCAN single point with electric field gradients (12 atoms, 180 k-points): 20 s on 4 vCPUs (Intel Xeon).", "r²SCAN single point (12 atoms, 180 k-points): 27 s on 4 vCPUs (Intel Xeon).", "Together these used 3.1 vCPU-minutes."]}}